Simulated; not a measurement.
{"step": "Cu(acac)2* → Cu(CH3C(O)CHC(CH2)O)(acac)* + H*", "covered_by": "Cu*, 40 in the cell, or 21.9 a nm²", "abbreviations": {"acac": "acetylacetonate, C5H7O2"}, "face": "θ-CuAl₂(001)", "about": "Part of a network of reactions for the thermal atomic layer deposition of CuAl2 on itself. The slab was cut from the crystal at rev-vdW-DF2's lattice (a = 6.044, c = 4.870 Å), and is 7.1 Å thick, with its lowest 55% of atoms held and Al outermost. In rev-vdW-DF2 it had the lowest surface energy of 29 endings of 9 low-index faces that aren't polar, each in its smallest cell, at chemical potentials midway between those of the film's equilibria with its two neighbouring solids. In rev-vdW-DF2's tests of this slab with Cl, CO and an adatom, a finer k-mesh than the energies' moved an energy of adsorption by up to 0.07 eV (5.8%), a wider cell (where the site was the same) by 0.02 eV (1.8%), and more held layers by 0.10 eV (8.0%), where the percentages are of those energies' mean size. The film is taken to be this form of the crystal, though it may grow in another, or be amorphous.", "method": "Plane-wave PAW DFT in our DFT code. rev-vdW-DF2 made the structures and vibrations, from starts that learned potentials proposed, and r²SCAN+rVV10, optB88-vdW and RPBE are single points on those structures. optB88-vdW is close kin to rev-vdW-DF2, so their agreement shows little. RPBE has no dispersion, so it binds large fragments too weakly, to the slab and to each other. A star marks what is adsorbed. Energies are electronic, with no zero-point energy unless they say so. PET-MAD ran with D3 dispersion. The slab is Al80Cu30, with its lowest 60 atoms held, in a cell of 1.83 nm² by 27.5 Å, with a dipole correction. Its k-mesh is 2×2 shifted for structures and 3×3 for energies, which are extrapolated from a Gaussian smearing of 0.2 eV. Each energy had a search for lower electronic states. rev-vdW-DF2's also tested for a magnet, and the other methods have spin only where it found one. In a bond or a structure the slab's atoms are marked (s) and the layer's (l), and z is from the slab's highest atom under the layer alone. Atoms count as bonded within 1.22 times the sum of their covalent radii plus 0.1 Å, and hollows of different stacking aren't told apart. Wavenumbers are with the slab held still, so by the reduced mass the stretch of a bond to one of its atoms is too low, by up to about half where that atom is much the lighter. The layer is held still too, so the stretch of a heavy atom's bond to one of its light atoms can be several times too low. The layer serves as the surface. Its atoms stay near their places in the lowest arrangement found in which all touch the slab, and none of the slab's moves by over about 1.8 Å. Each energy is taken against that layer alone. Whatever the equation names is added to the whole layer. Whether such a layer would form, or last at a process's temperature, isn't tested here. Each reactant and product is at its lowest found, in a cell of its own with the whole layer. But Cu(acac)2* was sought by landing the free molecule, so a lower form may lie behind a barrier. A path may pass through such a form, and the values still count from the given one.", "the_layer_alone_in_rev-vdW-DF2": {"copies_by_their_bonds": {"Cu to 1 Al": 15, "Cu to 4 Al": 12, "Cu to 6 Al and 2 Cu": 3, "Cu to 2 Al": 3, "Cu to 3 Al and 1 Cu": 2, "Cu to 3 Al": 2, "Cu to 7 Al and 2 Cu": 1, "Cu to 6 Al and 1 Cu": 1, "Cu to 6 Al": 1}, "contacts_of_bonding_length_between_copies": {"Cu–Cu": 100}, "it_rebuilds_the_face": "It moves atoms of the slab by up to about 1.6 Å."}, "search": "The learned potential PET-MAD began 18 scans and 40 guesses with the bonds half made, and refined the lowest. DFT tried 2 of its lowest paths, and a lower one may exist. Moves between sites are taken to be faster than the step.", "known_errors": ["Against 15 barriers of small molecules on Ru, Rh, Ir and NiAl, derived from measurements (three are those of functionals that match molecular beams, one of them RPBE), the mean absolute error was 0.41 eV (46% of the mean size) in rev-vdW-DF2, 0.50 (55%) in r²SCAN+rVV10, 0.35 (39%) in optB88-vdW and 0.16 (18%) in RPBE. On average rev-vdW-DF2 put the 7 from the gas 0.56 eV (77%) too low, the 5 splittings on the surface 0.29 eV (31%) too low and the 3 recombinations 0.28 eV (22%) too high. In rev-vdW-DF2, 29 differences between them of over 0.2 eV (0.87 on average) were 58% off, and 86% had the right sign. So rev-vdW-DF2 missed our pass mark (0.2 eV and 25%, with differences under 50% off and 85% right in sign). RPBE met it. Trends between faces are barely tested. No measured case had a halogen, a precursor or a large ligand, or was on Mo or a silicide.", "In all 26 whole reactions that were checked against tabulated enthalpies (of metal halides, carbonyls and RuO₄), all four methods put the way from the gaseous precursor to the film too far uphill, by a mean 1.6 to 1.9 eV a molecule (47% to 57% of the mean size). Their spread doesn't show this error, and how it's shared among the steps is unknown.", "That check is of clean faces. Among spectators only two values were checked, water's binding among O on Ru and CO's barrier to burning among O on Rh (with 0.44 of a layer, against the measured 0.5), and the mean absolute error was 0.18 eV (20% of the mean size) in rev-vdW-DF2, 0.33 (37%) in r²SCAN+rVV10, 0.18 (21%) in optB88-vdW and 0.27 (30%) in RPBE. These are too few for a pass.", "A lower arrangement may exist. A fragment that is no step's reactant has seldom had such a start.", "Of 161 random states and tops on covered faces, a search twice as long from another seed found one lower by over 0.1 eV for 29 (18%), by 1.12 eV at most, and only a higher one for 25. It found one for 1 of the 2 that had none.", "In 14 random cases with no spin in the narrower cells, VASP's r²SCAN+rVV10 gave the saddles' heights over their two ends within 0.008 eV of this program's on average (1.0% of their mean size), and 0.04 eV at worst."], "outcome": "The top is a saddle that was converged on DFT's forces, with a negative curvature along its mode. DFT relaxations from its two sides gave the structures before and after it. Those could stop at 0.05 eV/Å, so either may be a shelf and no true minimum.", "top_above_the_reactants_eV": {"covered": {"rev-vdW-DF2": 0.96, "r²SCAN+rVV10": 0.86, "optB88-vdW": 0.98, "RPBE": 1.47, "range": "0.61 eV, 57% of their mean size (0.12 eV without RPBE)"}, "clean": {"rev-vdW-DF2": 1.11, "r²SCAN+rVV10": 1.38, "optB88-vdW": 1.16, "RPBE": 0.87}}, "top_above_the_free_molecule_eV": {"covered": {"rev-vdW-DF2": -2.5, "r²SCAN+rVV10": -3.41, "optB88-vdW": -2.58, "RPBE": 0.63, "range": "4.04 eV, 177% of their mean size (0.91 eV without RPBE)", "signs": "differ, but only by RPBE's"}, "clean": {"rev-vdW-DF2": -3.51, "r²SCAN+rVV10": -3.36, "optB88-vdW": -3.79, "RPBE": -1.34}}, "rise_of_the_top_from_the_clean_face_eV": {"rev-vdW-DF2": 1.01, "r²SCAN+rVV10": -0.06, "optB88-vdW": 1.21, "RPBE": 1.97, "range": "2.03 eV, 191% of their mean size (1.27 eV without RPBE)", "signs": "differ"}, "rates": {"about": "By transition-state theory, at kT/h over the highest in free energy of the top and the two sides, with no tunnelling, diffusion or count of equivalent paths. Where two fragments meet, a constant is per site, and is to be multiplied by both coverages. The adsorbate's atoms vibrate harmonically on a rigid slab, with imaginary modes and those under 50 cm⁻¹ raised to that, which understates the entropy of what is loosely bound. They leave out the layer's own vibrations and the entropy of its arrangements. The products apart have no energy here, so no rise to them is counted.", "°C": [200, 300, 400], "forward": {"rev-vdW-DF2_zero_point_change_to_the_top_eV": -0.17, "rev-vdW-DF2_prefactor_over_the_top_at_300_°C_per_s": "3.3e+11", "log10_rate_constant_per_s": {"rev-vdW-DF2": [3.1, 4.6, 5.7], "r²SCAN+rVV10": [4.1, 5.4, 6.4], "optB88-vdW": [2.9, 4.4, 5.5], "RPBE": [-2.3, 0.1, 1.8], "range": [6.4, 5.3, 4.6], "range_without_RPBE": [1.2, 1.0, 0.9]}}, "from_the_gas": {"about": "Of an ideal gas that is trapped at every collision, and then either leaves or takes this step, on 15 sites a nm².", "collisions_per_site_and_s_at_10_Pa": [5000.0, 4500.0, 4200.0], "log10_chance_per_collision": {"rev-vdW-DF2": [0.0, 0.0, 0.0], "r²SCAN+rVV10": [0.0, 0.0, 0.0], "optB88-vdW": [0.0, 0.0, 0.0], "RPBE": [-12.5, -11.5, -10.8], "range": [12.5, 11.5, 10.8], "range_without_RPBE": [0.0, 0.0, 0.0]}}}, "in_rev-vdW-DF2": {"apart": {"Cu(acac)2*": "Cu to 5 Cu; O to 1 Cu (×3); C to 1 Cu (×2)"}, "along_the_path": {"before": {"eV_against_the_top_on_the_structures_mesh": -0.88, "parting_C11–H14_Å": 1.1, "bonded": "Cu to 5 Cu; O to 2 Cu; C to 1 Cu (×2); O to 1 Cu (×3)"}, "top": {"eV_against_the_top_on_the_structures_mesh": 0.0, "parting_C11–H14_Å": 1.63, "bonded": "Cu to 5 Cu; O to 2 Cu; C to 1 Cu (×3); H to 1 Cu; O to 1 Cu (×3)"}, "after": {"eV_against_the_top_on_the_structures_mesh": -0.7, "parting_C11–H14_Å": 2.73, "bonded": "Cu to 5 Cu; O to 2 Cu; C to 1 Cu (×3); H to 3 Cu; O to 1 Cu (×3)"}}, "at_the_top": {"bonds_to_the_slab_Å": {"Cu1–Cu(l)": [2.44, 2.62, 2.66, 2.72, 2.72], "O7–Cu(l)": [2.07, 2.08], "C8–Cu(l)": [2.13], "C11–Cu(l)": [2.23], "H14–Cu(l)": [1.59], "O15–Cu(l)": [2.1], "O21–Cu(l)": [2.13], "C22–Cu(l)": [2.17], "O29–Cu(l)": [2.04]}, "own_bonds_Å": {"C2–C6": 1.5, "C6–O7": 1.31, "C6–C8": 1.42, "C8–C10": 1.46, "C10–C11": 1.45, "Cu1–O15": 2.11, "C10–O15": 1.3, "C16–C20": 1.51, "C20–O21": 1.29, "C20–C22": 1.44, "C22–C24": 1.44, "C24–C25": 1.51, "C24–O29": 1.29}, "bader_charge_e": -1.31, "bader_charges_e": {"Cu1": 0.46, "C2": 0.01, "C6": 0.68, "O7": -1.14, "C8": -0.15, "C10": 0.71, "C11": -0.16, "O15": -1.13, "C16": 0.01, "C20": 0.74, "O21": -1.14, "C22": -0.16, "C24": 0.74, "C25": 0.01, "O29": -1.12}, "work_function_eV": {"the_layer_alone": 4.74, "with_it": 4.04}, "wavenumbers_cm-1": "1100i 53 59 65 85 93 94 111 116 126 136 139 143 149 155 163 203 205 214 218 228 264 278 281 312 371 374 389 410 433 485 500 517 537 572 627 633 684 772 812 830 884 888 891 930 960 970 983 992 1000 1001 1008 1041 1156 1158 1214 1240 1332 1335 1339 1344 1347 1375 1391 1407 1410 1413 1418 1420 1424 1440 1454 1456 1588 2911 2929 2932 2966 2996 3001 3001 3030 3032 3043 3055 3059 3074", "structure_Å": "Cu1 0.00 0.00 2.72; C2 6.22 -0.13 4.72; H3 6.41 -1.16 5.04; H4 6.37 0.56 5.57; H5 6.95 0.15 3.94; C6 4.82 0.06 4.20; O7 4.54 1.25 3.73; C8 3.91 -1.02 4.27; H9 4.28 -1.91 4.78; C10 2.46 -0.97 4.09; C11 1.65 -2.15 4.31; H12 0.67 -1.94 4.76; H13 2.14 -3.02 4.77; H14 0.69 -2.38 3.02; O15 1.86 0.11 3.70; C16 -3.55 -1.56 5.18; H17 -3.32 -1.53 6.26; H18 -3.40 -2.59 4.83; H19 -4.60 -1.27 5.05; C20 -2.61 -0.62 4.48; O21 -1.48 -1.09 4.07; C22 -2.96 0.77 4.42; H23 -3.94 1.02 4.85; C24 -2.00 1.84 4.44; C25 -2.42 3.15 5.05; H26 -3.49 3.36 4.88; H27 -1.82 3.98 4.64; H28 -2.24 3.10 6.14; O29 -0.77 1.71 4.09; Cu(l) 1.63 -0.74 0.68; Cu(l) -0.28 -2.27 1.25; Cu(l) 0.98 1.70 0.99; Cu(l) -1.05 2.38 2.19; Cu(l) -1.20 0.23 0.61; Cu(l) 5.64 2.42 2.42; Cu(l) 2.99 1.27 2.35; Cu(l) 4.20 -1.63 2.25; Cu(l) 1.95 -2.97 2.27; Cu(l) -2.43 -1.46 2.19; Cu(l) -3.32 0.98 2.28"}}, "notes": ["The two faces' tops are bound in unlike ways, so their difference includes a change of path."], "doubts": ["Some of these results are doubtful; see the notes after them."], "notes_on_the_results": {"doubts": ["Cu(acac)2* moves distant atoms of the slab or the layer by up to 1.19 Å, so its energy may include a change of the face itself.", "In rev-vdW-DF2 1 of 4 starts of Cu(acac)2* didn't stay as they were. The lowest of those became Cu(acac)* + acac*, 0.20 eV above the given state, which may be short-lived.", "On PET-MAD 40 of 112 starts of Cu(acac)2* broke up, so it may split as it lands. Its state is only the lowest that stayed whole.", "Cu(acac)2* on the clean face moves an atom of the slab by 0.89 Å, so it doesn't simply lie on the face as that was cut.", "On PET-MAD 29 of 64 starts of Cu(acac)2* on the clean face broke up, so it may split as it lands. Its state is only the lowest that stayed whole.", "The layer itself may not last. In rev-vdW-DF2 a structure of it in which one of the slab's atoms left its site lay 0.98 eV lower, and was set aside."]}, "run_times": ["a search for a fragment's layers with the learned potential PET-MAD (153 atoms): 6,309 s on 16 vCPUs (AMD EPYC).", "anneals by molecular dynamics, and relaxations with a learned potential, and not DFT (150 atoms): 49 s on one shared H100.", "relaxations with a learned potential, and not DFT (150 atoms): 2 s on one shared H100.", "rev-vdW-DF2 relaxation of a slab in our DFT code, 5 runs (150 atoms): 172 to 1,062 s each on 16 vCPUs (AMD EPYC, Intel Xeon).", "a run of our DFT code that needed more memory, 3 runs (150 to 179 atoms): 396 to 640 s each on 16 vCPUs (AMD EPYC, Intel Xeon).", "rev-vdW-DF2 single point on a slab in our DFT code, with a search for lower electronic states, 3 runs (150 to 179 atoms): 396 to 588 s each on 32 vCPUs (Intel Xeon).", "a search for a fragment's poses with the learned potential PET-MAD (179 atoms): 4,799 s on 16 vCPUs (Intel Xeon).", "a search for a step's saddles with the learned potential PET-MAD, 2 runs (179 atoms): 1,744 to 2,836 s each on 16 vCPUs (AMD EPYC, Intel Xeon).", "rev-vdW-DF2 search for a saddle and its ends in our DFT code, with the learned potential PET-MAD choosing the steps (179 atoms): 2,814 s on 16 vCPUs (AMD EPYC).", "r²SCAN+rVV10 single point on a slab in our DFT code, with a search for lower electronic states, 2 runs (150 to 179 atoms): 370 to 415 s each on 16 vCPUs (AMD EPYC, Intel Xeon).", "optB88-vdW single point on a slab in our DFT code, with a search for lower electronic states, 2 runs (150 to 179 atoms): 139 to 149 s each on 16 vCPUs (AMD EPYC, Intel Xeon).", "RPBE single point on a slab in our DFT code, with a search for lower electronic states, 2 runs (150 to 179 atoms): 112 to 375 s each on 16 vCPUs (Intel Xeon).", "rev-vdW-DF2 single point on a slab in our DFT code, with a search for lower electronic states (150 atoms): 130 s on 16 vCPUs (Intel Xeon).", "rev-vdW-DF2 force constants of an adsorbate by finite differences in our DFT code, 5 runs (179 atoms): 1,602 to 2,938 s each on 16 vCPUs (AMD EPYC, Intel Xeon)."]}